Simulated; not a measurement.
{"formula": "RuCuSb6", "space_group": "C2/m", "property": "Mössbauer parameters", "of": {"nucleus": "121Sb"}, "method": {"name": "r²SCAN+rVV10", "program": "dft", "known_error": "In our tests its isomer shifts missed 16 measured ones by 0.5 mm/s on average, and its quadrupole couplings missed 83 measured ones of various elements, three of them Sb's, by 10% in the median."}, "notes": ["The parameters are for atoms at rest. Velocities are for the γ ray of 37.13 keV. The coupling is eQVzz, for the ground level's tabulated quadrupole moment Q of −543 mb (Stone, IAEA, INDC(NDS)-0833, 2021). A site's number counts its element's sites in the structure's order.", "The isomer shift is against InSb, from the density at the nucleus by a straight line that is fitted to the measured shifts of 16 sites. In our tests that line put InSb itself at +0.47 mm/s, and not at zero. How well it ranks similar crystals hasn't been tested.", "Spin–orbit coupling is left out, which can move the gradients at and beside Sb. In our tests it moved some heavy elements' by next to nothing, and Bi's in Bi₂Se₃ by over half."], "values": {"sites": {"Sb1": {"isomer_shift_mm_per_s": -1.7, "quadrupole_coupling_mm_per_s": 2.85, "Vzz_1e21_V_per_m2": -6.49, "asymmetry": 0.5, "Vzz_axis": "at 66° to its shortest bond (to Cu)"}, "Sb2": {"isomer_shift_mm_per_s": -0.41, "quadrupole_coupling_mm_per_s": 11.99, "Vzz_1e21_V_per_m2": -27.3, "asymmetry": 0.75, "Vzz_axis": "along b"}, "Sb3": {"isomer_shift_mm_per_s": -1.04, "quadrupole_coupling_mm_per_s": 8.77, "Vzz_1e21_V_per_m2": -20.0, "asymmetry": 0.25, "Vzz_axis": "towards a neighbouring Ru"}, "Sb4": {"isomer_shift_mm_per_s": -1.06, "quadrupole_coupling_mm_per_s": 8.3, "Vzz_1e21_V_per_m2": -18.9, "asymmetry": 0.4, "Vzz_axis": "towards a neighbouring Ru"}}, "mean_isomer_shift_mm_per_s": -1.05}, "structure": {"cell": {"a": 13.131, "b": 9.304, "c": 9.285, "beta": 134.74}, "sites": [["Ru", "4e", 0.25, 0.25, 0], ["Cu", "4f", 0.25, 0.25, 0.5], ["Sb", "4i", 0.1537, 0, 0.3103], ["Sb", "4i", 0.1647, 0, 0.0116], ["Sb", "8j", 0.0028, 0.3447, 0.8437], ["Sb", "8j", 0.1549, 0.1596, 0.6576]], "relaxed_in": "r²SCAN+rVV10", "starting_structure": "a calculated one from the Alexandria database"}, "ground_state": {"method": "r²SCAN+rVV10", "program": "dft", "energy_above_hull_meV_per_atom": 44, "magnetic_order": "none"}, "notes_on_the_results": {"notes": ["By Löwdin's projections, Sb2's valence shell holds 1.66 s and 3.20 p electrons, of which the p orbital along the axis of Vzz holds 1.21 electrons, and the two across it 0.99 each on average; Sb3's valence shell holds 1.72 s and 3.28 p electrons, of which the p orbital along the axis of Vzz holds 1.19 electrons, and the two across it 1.04 each on average; Sb4's valence shell holds 1.72 s and 3.26 p electrons, of which the p orbital along the axis of Vzz holds 1.17 electrons, and the two across it 1.04 each on average. These counts move charge from anions to cations, so they compare only between sites with like neighbours, and to about 0.03 electron. In our tests such counts followed large changes of a gradient, but not always those of about 10%. In a few test crystals an s electron was worth about −19 mm/s of shift, and a p electron +1."]}, "run_times": {"this_property": ["r²SCAN+rVV10 single point with electric field gradients, 2 runs (16 atoms): 25 s (6×6×6 k-mesh) and 40 s (500 k-points) on 16 vCPUs (Intel Xeon).", "r²SCAN+rVV10 single point (16 atoms, 6×6×6 k-mesh): 26 s on 16 vCPUs (AMD EPYC).", "Together these used 24 vCPU-minutes."]}}